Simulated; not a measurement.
{"formula": "Ga4SnS7", "space_group": "Pc", "property": "point defect", "of": {"defect": "S on Ga's site", "site_is_one_of": [["Ga", "2a", 0, 0.0605, 0], ["Ga", "2a", 0.2491, 0.4251, 0.508], ["Ga", "2a", 0.3703, 0.2469, 0.2424], ["Ga", "2a", 0.5044, 0.0726, 0.0022]]}, "method": {"name": "r²SCAN supercell at one k-point, searched from several starting structures in PBEsol, corrected for its size, and set against HSE06's band edges", "program": "VASP 6.6.1, with our DFT code for the band edges and the permittivity, and pydefect 0.10.1 for the correction"}, "notes": ["Charges from +3 to −1 were calculated, in a supercell of 48 atoms whose images lie 9.7 Å apart. There, at one mean-value k-point, away from Γ, VASP relaxed 20 defect structures with PBEsol, and then, with r²SCAN, the best at each charge that the defect held. A relaxation stops, often at its first step in the second functional, once it is predicted to gain under 4 meV more in the first or 8 meV in the second, and that gain is counted. One that runs out of steps may have up to 50 meV left. The size correction (after Kumagai and Oba) uses a static permittivity of 8 to 21 by axis. Of the four sites that Ga has, only three were calculated.", "Only the nearest neighbours are listed, so longer bonds may be left out.", "The remaining notes are on the crystal's structure and ground state.", "The gap in r²SCAN is typically 20 to 30% too narrow, by our tests."], "caution": "Some of these results are doubtful; see the notes after them.", "structure": {"cell": {"a": 7.31, "b": 6.42, "c": 12.515, "beta": 106.36}, "sites": [["Ga", "2a", 0, 0.0605, 0], ["Ga", "2a", 0.2491, 0.4251, 0.508], ["Ga", "2a", 0.3703, 0.2469, 0.2424], ["Ga", "2a", 0.5044, 0.0726, 0.0022], ["Sn", "2a", 0.8489, 0.3677, 0.1984], ["S", "2a", 0.0916, 0.0642, 0.1915], ["S", "2a", 0.2163, 0.2435, 0.9294], ["S", "2a", 0.3629, 0.4198, 0.6924], ["S", "2a", 0.4771, 0.2628, 0.4367], ["S", "2a", 0.6029, 0.0608, 0.1935], ["S", "2a", 0.7325, 0.2586, 0.9565], ["S", "2a", 0.9626, 0.2702, 0.4358]], "relaxed_in": "r²SCAN", "starting_structure": "a measured one from the Crystallography Open Database"}, "values": {"stable_charges": null, "transition_levels": null, "formation_energy_with_fermi_level_at_valence_band_top_eV": null, "formation_energy_with_fermi_level_in_mid_gap_eV": null}, "ground_state": {"method": "r²SCAN", "program": "our DFT code", "energy_above_hull_meV_per_atom": 0, "magnetic_order": "none"}, "notes_on_the_results": {"notes": ["The band edges are HSE06's, by our DFT code, 3.2 eV apart. Aligned by the mean electrostatic potential, HSE06's valence-band top lies 0.30 eV below r²SCAN's, and its conduction-band bottom 0.25 eV above r²SCAN's, whose gap is 2.69 eV with the supercell's settings. These values leave out spin–orbit coupling, which hardly changes the ground state's gap. Unless it is said below, a deep level stays put while those edges move, so its depth changes by that edge's shift.", "The defect's levels aren't settled, since at a charge of +3 the whole cell rearranged. Started from the same rearrangement, the perfect supercell gains nothing that matters in PBEsol, so the rearrangement is the defect's own, and reaches too far for this cell.", "The study goes on without counting those runs of the defect, so none of the numbers below is settled. That leaves no calculated state at a charge of +3, though one there may be stable. It may lie far lower, so any formation energy below may be far too high, and any charge beyond those that were calculated is a guess. As the Fermi level rises through the gap, the defect's charge goes from +1 to 0, then −1. (+1/0) isn't settled: it comes out 0.76 eV above the valence-band top and 2.48 eV below the conduction-band bottom, but would move towards the trapped hole's level by as much as that one is too deep. The crossing (+1/−1) doesn't depend on that, and lies 0.92 eV above the valence-band top. (0/−1) lies 1.07 eV above the valence-band top and 2.17 eV below the conduction-band bottom: its hole traps itself on and around one S (one with 1 Ga and 1 Sn neighbours). That comes from the closed shell's own orbital, counted from the band edge, which avoids the self-interaction that spreads such a carrier. This level moves with that edge, so HSE06's shift is no part of its depth. In our tests a carrier that spreads this far over its neighbours came out 0.2 to 0.3 eV too deep in a cell of the usual size.", "At a charge of +1, it has 3 S at 2.05 to 2.12 Å, where Ga had 4 S at 2.26 to 2.33 Å (of which 1 S is now 3.06 Å away), and lies 0.4 Å off the site. At a charge of −1, it has 2 S at 2.06 to 2.13 Å, where Ga had 4 S at 2.26 to 2.33 Å (of which 2 S are now 2.76 to 3.37 Å away), and lies 1.1 Å off the site. At a charge of 0 the defect has the trapped hole. 33% of its orbital is on one S, with 32% in all on three more S and 14% on one Sn, up to 5.6 Å away. The first S's bond to Ga, of 2.20 Å, lengthens by 0.04 Å, and its bond to Sn, of 2.52 Å, lengthens by 0.06 Å.", "Formation energy, not settled: 2.02 eV with the Fermi level in mid-gap (1.81 eV at the valence-band top and 0.40 eV at the conduction-band bottom), under the conditions of growth that favour the defect most, with chemical potentials, counted from the elements at 0 K, of −0.28 eV for S and −1.61 eV for Ga, in equilibrium with solid Ga₂S₃ from the Materials Project and solid SnS₂ from the Materials Project. Under the conditions that favour it least, it costs 1.84 eV more.", "At a charge of 0 the defect can capture an electron from the conduction-band bottom, which frees 2.17 eV. Its luminescence isn't settled, since its levels aren't, so these numbers are only for information. The atoms then move, by 3.7 amu^½ Å in mass-weighted distance, and give 0.46 eV to phonons, so the emission peaks at 1.71 eV. Of that relaxation, 0.16 eV is the correction for the cell's size, mostly for the ions' polarisation beyond it. The motion and its forces are only those within the cell. By the forces that set off that motion, the phonons' mean energy is 25 meV, and so the Huang–Rhys factor is 18. That makes the band 0.25 eV wide at half its height in the cold, and 0.38 eV at 300 K. The two states' parabolas cross 1.6 eV up, which is the classical barrier to capture without light. Any error in HSE06's gap passes into these energies.", "At a charge of +3 at least one starting structure didn't settle, or rearranged the whole cell, and is left out. It didn't settle on every site, so a lower one may have been missed.", "These further numbers aren't settled. A state at a charge of +3 isn't counted, since the whole cell rearranged. If it is counted, then by r²SCAN's own states, at +3, +2, +1, 0 and −1, without the trapped one, (+3/+1) lies 0.23 eV above the valence-band top."], "on_the_method": {"known_error": "This sort of defect wasn't checked systematically, but donors' levels deeper than 0.1 eV were 0.4 eV from measured ones on average, and anion vacancies' 0.6 eV; formation energies were 0.5 eV off for Schottky and Frenkel pairs, nearly all in halides, and a like calculation of neutral oxygen vacancies was 0.8 eV off."}}, "run_times": {"this_property": ["Our DFT code, r²SCAN single point (24 atoms, 24 k-points): 23 s on 4 vCPUs (AMD EPYC).", "Our DFT code, HSE06 single point with band energies (24 atoms, 24 k-points, bands at 2 k-points): 3.1 min on 32 vCPUs (AMD EPYC).", "Our DFT code, r²SCAN single point with band energies (24 atoms, 36 k-points, bands at 4 k-points): 13 s on 16 vCPUs (AMD EPYC).", "Our DFT code, r²SCAN DFPT Γ-point phonons, permittivity and Born charges with their ground state (24 atoms, 36 k-points, further k-points of its own for the field's response): 2.8 min on 16 vCPUs (AMD EPYC).", "pydefect, finite-size charge corrections, 27 runs: 2 to 3 s each on 4 vCPUs, summing to 63 s.", "Its runs, timed or not, include those on the perfect crystal, and any on an element, but not those behind its hull of competing phases."]}}